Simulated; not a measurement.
{"formula": "AgAl5S8", "space_group": "F-43m", "property": "surface energy and band edges", "of": {"face": "(3 1 1)", "terminations": ["half a plane of S, with Al at 0.67 Å beneath it as cut", "half a plane of S, with S at 0.08 Å beneath it as cut"]}, "method": {"name": "r²SCAN on a slab", "program": "dft"}, "notes": ["The cut leaves half of one plane on each side, and a face that ends in a whole plane can have very different values.", "The cut breaks 10.6 Al–S (2.33 to 2.52 Å) and 2.4 Ag–S (2.40 Å) bonds per nm², for the two new faces together.", "The slab's two sides differ, so its energy and stress are their means, and any pair of numbers is in the order of the terminations.", "The slab is bare and stoichiometric. A learned potential (PET-OMat) chose its cut.", "The remaining notes are on the crystal's structure and ground state.", "r²SCAN puts Cu's and Ag's filled d levels too high, so such a compound's gap is typically 0.6 to 1.1 eV too narrow, and can close."], "caution": "Some of these results are doubtful; see the notes after them.", "structure": {"cell": {"a": 10.12}, "sites": [["Ag", "4a", 0, 0, 0], ["Al", "4c", 0.25, 0.25, 0.25], ["Al", "16e", 0.6318, 0.6318, 0.6318], ["S", "16e", 0.3832, 0.3832, 0.3832], ["S", "16e", 0.8632, 0.8632, 0.8632]], "relaxed_in": "r²SCAN", "starting_structure": "a calculated one from the Materials Project", "slab": {"atoms": 84, "thickness_A": 18.3, "surface_cell": {"a": 7.16, "b": 12.39, "gamma": 106.8}}}, "values": {"mean_surface_energy_J_per_m2": null, "ionisation_energy_eV": null, "electron_affinity_eV": null}, "ground_state": {"method": "r²SCAN", "program": "dft", "energy_above_hull_meV_per_atom": 27, "magnetic_order": "none"}, "notes_on_the_results": {"notes": ["As cut, the slab has an electric field inside, from a polar cut or from charge that passes between its sides, and it wasn't relaxed. Another termination of this face needn't have one. Such a field tilts a slab's levels, and makes its energy depend on its thickness. So its figures are unreliable, and none is given as a value."], "on_the_method": {"known_error": "None applies, since it gives no value."}}, "run_times": {"this_property": ["The learned potential PET-OMat, first guess at the structure, which DFT may not use (14 atoms): 9 s on 4 vCPUs (Intel Xeon).", "The learned potential PET-OMat, screening and relaxations of candidate slabs, 3 runs (at most 128 atoms): from 87 s (1 face) to 7.5 min (8 faces) on 16 vCPUs, summing to 13 min.", "r²SCAN single point, 12 runs: from 14 s (70 atoms, 6 k-points, cell with vacuum) to 4.6 min (84 atoms, 64 k-points, cell with vacuum) on 16 vCPUs, summing to 15 min.", "r²SCAN single point, 7 runs: from 16 s (14 atoms, 45 k-points) to 4.5 min (14 atoms, 880 k-points) on 4 vCPUs (Intel Xeon), summing to 9.7 min.", "r²SCAN single point, 4 runs: from 7 s (14 atoms, 42 k-points) to 40 s (56 atoms, 9 k-points, cell with vacuum) on 4 vCPUs, summing to 94 s.", "r²SCAN single point (84 atoms, 6 k-points, cell with vacuum): 33 s on 16 vCPUs (AMD EPYC).", "r²SCAN relaxation in a fixed cell, 2 runs (cell with vacuum): 40 s (56 atoms, 9 k-points, 7 steps) and 47 s (84 atoms, 6 k-points, 5 steps) on 16 vCPUs (AMD EPYC).", "r²SCAN relaxation in a fixed cell, 4 runs (cell with vacuum): from 22 s (42 atoms, 6 k-points, 6 steps) to 2.9 min (112 atoms, 6 k-points, 8 steps) on 16 vCPUs, summing to 5.3 min.", "r²SCAN single point with band energies, 3 runs (cell with vacuum): from 55 s (70 atoms, 6 k-points, bands at 14 k-points) to 3.1 min (84 atoms, 9 k-points, bands at 15 k-points) on 16 vCPUs, summing to 5.7 min.", "r²SCAN single point with band energies, 2 runs (14 atoms, bands at 1 k-point): 8 s (3×3×3 k-mesh) and 11 s (4×4×4 k-mesh) on 4 vCPUs (Intel Xeon).", "HSE06 single point with band energies (14 atoms, 4×4×4 k-mesh, bands at 1 k-point): 27 s on 16 vCPUs (AMD EPYC).", "HSE06 single point, 3 runs (cell with vacuum): from 40 s (56 atoms, 2 k-points) to 78 s (84 atoms, 2 k-points) on 16 vCPUs, summing to 2.6 min.", "Together these used 12 vCPU-hours.", "These runs were for 5 cuts of its faces together."]}}